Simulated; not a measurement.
{"formula": "C13H16BNO2", "space_group": "C2/c", "property": "effective masses", "method": {"name": "r²SCAN+rVV10 without spin–orbit coupling or phonons, as the bare bands' conductivity masses, averaged over each edge's carriers at 300 K", "program": "The DFT code and BoltzTraP2 26.3.1"}, "notes": ["A carrier's mass is the harmonic mean over directions.", "The distance to the next band is the least at one k-point, among the states within 0.1 eV of the edge.", "A density-of-states mass gives the effective density of states at 300 K, and can lie under the conductivity mass where a band isn't parabolic.", "Coordinates of k are in the reciprocal axes of the conventional cell.", "The remaining notes are on the crystal's structure and ground state.", "In a crystal of molecules, the gap in r²SCAN+rVV10 was typically 35 to 45% narrower than by G₀W₀ in our tests."], "values": {"electron_mass_mₑ": 3.5, "electron_masses_by_direction_mₑ": {"at 8° from c": 2.5, "along b": 3.0, "at 8° from the normal to the bc plane": 7.4}, "electron_density_of_states_mass_mₑ": 3.1, "effective_density_of_conduction_states_at_300_K_per_cm3": 1.4e+20, "conduction_bottom_at": "Γ", "distance_to_the_next_conduction_band_eV": 0.16, "hole_mass_mₑ": 7.5, "hole_masses_by_direction_mₑ": {"at 12° from a": 3.8, "along b": 12, "at 12° from the normal to the ab plane": 18}, "hole_density_of_states_mass_mₑ": 10, "effective_density_of_valence_states_at_300_K_per_cm3": 7.9e+20, "valence_top_at": "near k = (0.4, 0, 0.13)", "distance_to_the_next_valence_band_eV": 0.0}, "structure": {"cell": {"a": 10.851, "b": 13.241, "c": 10.042, "beta": 120.77}, "sites": [["C", "4e", 0, 0.0821, 0.25], ["C", "4e", 0, 0.2925, 0.25], ["C", "4e", 0, 0.8895, 0.25], ["C", "8f", 0.0755, 0.2381, 0.3887], ["C", "8f", 0.0763, 0.1336, 0.3905], ["C", "8f", 0.0786, 0.4283, 0.8213], ["C", "8f", 0.1014, 0.3622, 0.9548], ["C", "8f", 0.1917, 0.4063, 0.7785], ["H", "8f", 0.0343, 0.3872, 1], ["H", "8f", 0.0758, 0.2837, 0.9173], ["H", "8f", 0.1349, 0.2786, 0.4972], ["H", "8f", 0.1365, 0.0917, 0.4975], ["H", "8f", 0.1775, 0.4527, 0.6816], ["H", "8f", 0.1888, 0.3268, 0.7482], ["H", "8f", 0.2135, 0.3659, 0.0479], ["H", "8f", 0.2025, 0.0785, 0.1209], ["B", "4e", 0, 0.4098, 0.25], ["O", "8f", 0.0985, 0.4661, 0.3727], ["N", "4e", 0, 0.9779, 0.25]], "relaxed_in": "r²SCAN+rVV10", "starting_structure": "a measured one from the Crystallography Open Database"}, "ground_state": {"method": "r²SCAN+rVV10", "program": "dft", "energy_above_hull_meV_per_atom": 209, "magnetic_order": "none"}, "notes_on_the_results": {"notes": ["The remaining notes are on the crystal's structure and ground state.", "Its volume ends 7% smaller than in the measured structure from which it began. The calculation leaves out thermal and zero-point expansion."], "on_the_method": {"known_error": "We have no test on crystals of molecules or on bands as narrow as its electrons' and holes', whose masses depend strongly on the functional, and whose real carriers often hop as small polarons."}}, "run_times": {"this_property": ["r²SCAN+rVV10 single point with band energies, 6 runs (66 atoms, 3×3×3 k-mesh): from 15 s (bands at 1 k-point) to 67 s (bands at 320 k-points) on 16 vCPUs, summing to 3.1 min.", "BoltzTraP2, band interpolation and Boltzmann transport (66 atoms, 8 bands, 293 irreducible k-points): 5 s on 4 vCPUs (AMD EPYC).", "Together these used 50 vCPU-minutes."]}}